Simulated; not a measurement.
{"formula": "WMoSe4", "space_group": "P-3m1", "property": "relaxed structure and formation energy", "method": {"name": "r²SCAN+rVV10", "program": "our DFT code", "known_error": "On layered crystals in our tests, it missed measured formation enthalpies by 0.08 eV per atom and volumes by 1.9% on average. Its competing phases and elements may have used any of our builds. Put on one zero, their energies agreed within 0.13 meV per atom in nine of ten, but about one magnetic run in fifty ended in another state."}, "notes": ["A learned potential took the relaxation's first steps, and DFT finished it. No distortion of lower symmetry was looked for, except any that an order of spins or orbitals brings, so the crystal may be unstable against one.", "The values with spin–orbit coupling rest on a further run, with no atom moved. All the others leave it out. In our tests on six compounds, our DFT code and VASP differed by 0.01 eV per atom on average in the coupling's effect on the formation energy.", "The hull is built from a list of measured and predicted phases of these elements, in the same method. Most of those were relaxed by a learned potential and then loosely by DFT, which in a few left the potential's cell as it was.", "In our tests the cohesive energies of 22 transition metals missed by 0.4 eV per atom on average, and a compound carries its elements' errors in proportion.", "A label such as Se1 counts that element's sites, in the structure's order.", "Through its 6 Se, W shares edges with 6 W. Through its 6 Se, Mo shares edges with 6 Mo.", "The formation energy is relative to bcc W, bcc Mo and trigonal Se."], "caution": "Some of these results are doubtful; see the notes after them.", "structure": {"cell": {"a": 3.303, "c": 26.241}, "sites": [["W", "2d", "1/3", "2/3", 0.1252], ["Mo", "2d", "1/3", "2/3", 0.6247], ["Se", "2d", "1/3", "2/3", 0.3121], ["Se", "2d", "1/3", "2/3", 0.4384], ["Se", "2d", "1/3", "2/3", 0.8113], ["Se", "2d", "1/3", "2/3", 0.9382]], "relaxed_in": "r²SCAN+rVV10", "before_relaxation": {"source": "a calculated one from the Alexandria database", "space_group": "P-3m1", "cell": {"a": 3.324, "c": 28.327}, "sites": [["W", "2d", "1/3", "2/3", 0.1266], ["Mo", "2d", "1/3", "2/3", 0.6242], ["Se", "2d", "1/3", "2/3", 0.3168], ["Se", "2d", "1/3", "2/3", 0.4349], ["Se", "2d", "1/3", "2/3", 0.8141], ["Se", "2d", "1/3", "2/3", 0.9328]]}}, "values": {"formation_energy_eV_per_atom": -0.684, "energy_above_hull_meV_per_atom": 1, "cohesive_energy_eV_per_atom": 4.89, "band_gap_eV": 0.99, "gap_is_direct": false, "least_direct_gap_eV": 1.34, "density_g_per_cm3": 7.98, "volume_Å3_per_atom": 20.66, "magnetic_order": "none", "formation_energy_with_spin_orbit_eV_per_atom": -0.671, "band_gap_with_spin_orbit_eV": 0.95, "least_direct_gap_with_spin_orbit_eV": 1.13, "dimensions_of_bonding": 2, "is_polar": false, "nearest_neighbours_Å": {"Mo–Se": 2.53, "W–Se": 2.53}, "neighbours": {"W": "6 Se at 2.53 Å and 6 W at 3.30 Å [WSe₆ trigonal prism]", "Mo": "6 Se at 2.53 Å and 6 Mo at 3.30 Å [MoSe₆ trigonal prism]", "Se1": "3 Mo at 2.53 Å", "Se2": "3 Mo at 2.53 Å", "Se3": "3 W at 2.53 Å", "Se4": "3 W at 2.53 Å"}, "lowest_mixture_of_other_formulas": [{"formula": "W2MoSe6", "space_group": "Cmcm", "share_of_atoms": 0.75, "formation_energy_eV_per_atom": -0.663, "structure_is_from": "our own calculations"}, {"formula": "MoSe2", "space_group": "R3m", "share_of_atoms": 0.25, "formation_energy_eV_per_atom": -0.754, "structure_is_from": "the Materials Project"}], "energy_above_that_mixture_meV_per_atom": 1}, "measured": ["Measured on Mo0.5W0.5Se2 (monolayer, P63/mmc): optical gap 1.65 eV (monolayer, 12 K, photoluminescence).", "Measured on Mo0.5W0.5Se2 (monolayer, P63/mmc): optical gap 1.57 eV (monolayer, 300 K, photoluminescence).", "Measured on MoWSe4 (alloy, P63/mmc): smallest direct gap 1.6 eV (80 K, reflectance).", "Measured on MoWSe4 (alloy, P63/mmc): smallest direct gap 1.56 eV (optical absorption at room temperature)."], "notes_on_the_results": {"notes": ["The strongest bonds, judged by their lengths, form layers, and the shortest contact between those is Se–Se at 3.75 Å.", "Another structure of this formula, one from the Materials Project in space group P-6m2, is level with the crystal, and has nearly the same volume.", "No moments survive from a start with parallel spins.", "The band gap is indirect, from Γ to a point near k = (0.19, 0.19, 0). The least direct gap lies at K. Here k is in the reciprocal axes of the conventional cell.", "At its size, the gap in r²SCAN+rVV10 is typically 20 to 40% too narrow, by our tests, and can be under half the real one."]}, "run_times": {"relaxation_and_ground_state": ["The learned potential PET-MAD, first guess at the structure, which DFT may not use (12 atoms): 9 s on 4 vCPUs (AMD EPYC).", "Our DFT code, r²SCAN+rVV10 single point, 2 runs (12 atoms): 6 s (36 k-points) and 15 s (49 k-points, spin-polarised) on 4 vCPUs (AMD EPYC).", "Our DFT code, r²SCAN+rVV10 relaxation, 2 runs (12 atoms, 49 k-points): 6 s (2 steps) and 22 s (7 steps) on 4 vCPUs (AMD EPYC).", "Our DFT code, r²SCAN+rVV10 relaxation (12 atoms, 225 k-points, 2 steps): 8 s on 16 vCPUs (AMD EPYC).", "Our DFT code, r²SCAN+rVV10 single point with band energies (12 atoms, 49 k-points, bands at 47 k-points): 7 s on 16 vCPUs (AMD EPYC).", "Our DFT code, r²SCAN+rVV10 single point with band energies (12 atoms, 49 k-points, bands at 20 k-points): 10 s on 4 vCPUs (AMD EPYC).", "Our DFT code, r²SCAN+rVV10+SOC single point with band energies (12 atoms, 36 k-points, bands at 10 k-points): 9 s on 16 vCPUs (AMD EPYC).", "Together these used 11 vCPU-minutes."]}}